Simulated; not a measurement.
{"formula": "SrCuIn4", "space_group": "Cmcm", "property": "relaxed structure and formation energy", "method": {"name": "r²SCAN", "program": "dft", "known_error": "On alloys and other crystals with few anions or none in our tests, it missed measured formation enthalpies by 0.05 eV per atom and volumes by 1.5% on average. Its competing phases and elements may have used any of our builds. Put on one zero, their energies agreed within 0.13 meV per atom in nine of ten, but about one magnetic run in fifty ended in another state."}, "notes": ["A learned potential took the relaxation's first steps, and DFT finished it. No distortion of lower symmetry was looked for, except any that an order of spins or orbitals brings, so the crystal may be unstable against one.", "The hull is built from a list of measured and predicted phases of these elements, in the same method. Most of those were relaxed by a learned potential and then loosely by DFT, which in a few left the potential's cell as it was.", "In our tests the cohesive energies of 22 transition metals missed by 0.4 eV per atom on average, and a compound carries its elements' errors in proportion.", "The states at the Fermi level are averaged over about 0.1 eV.", "A label such as In1 counts that element's sites, in the structure's order.", "The formation energy is relative to fcc Sr (ferromagnetic in r²SCAN, unlike the real metal; the moments lower that metal by about 8 meV per Sr atom), fcc Cu and tetragonal In.", "Our list of phases has no other structure of this formula, so none was compared."], "values": {"formation_energy_eV_per_atom": -0.343, "energy_above_hull_meV_per_atom": 7, "cohesive_energy_eV_per_atom": 2.89, "band_gap_eV": 0.0, "states_at_fermi_level_per_eV_per_atom": 0.29, "unenhanced_sommerfeld_coefficient_mJ_per_K2_per_mol_of_atoms": 0.69, "density_g_per_cm3": 6.95, "volume_Å3_per_atom": 24.3, "magnetic_order": "none", "dimensions_of_bonding": 3, "is_polar": false, "nearest_neighbours_Å": {"Cu–In": 2.65, "In–In": 2.98, "Sr–In": 3.33}, "neighbours": {"Sr": "13 In at 3.33 to 3.83 Å and 2 Cu at 3.46 Å", "Cu": "7 In (1 at 2.65, 2 at 2.70 and 4 at 2.80 Å) and 2 Sr at 3.46 Å", "In1": "6 In (4 at 3.20 and 2 at 3.23 Å) and 4 Sr at 3.59 Å", "In2": "1 Cu at 2.65 Å, 8 In (4 at 3.20 and 4 at 3.34 Å) and 3 Sr (1 at 3.33 and 2 at 3.83 Å) [distorted cuboctahedron]", "In3": "3 Cu (1 at 2.70 and 2 at 2.80 Å), 6 In (1 at 2.98, 3 at 3.23 and 2 at 3.34 Å) and 3 Sr (2 at 3.40 and 1 at 3.63 Å)"}, "lowest_mixture_of_other_formulas": [{"formula": "CuIn2", "space_group": "Fm-3m", "share_of_atoms": 0.5, "formation_energy_eV_per_atom": -0.078, "structure_is_by_analogy": true}, {"formula": "SrIn2", "space_group": "P6_3/mmc", "share_of_atoms": 0.5, "formation_energy_eV_per_atom": -0.621, "structure_is_from": "the Materials Project"}], "energy_above_that_mixture_meV_per_atom": 7}, "structure": {"cell": {"a": 4.53, "b": 17.178, "c": 7.494}, "sites": [["Sr", "4c", 0, 0.3796, 0.25], ["Cu", "4c", 0, 0.7273, 0.25], ["In", "4a", 0, 0, 0], ["In", "4c", 0, 0.5732, 0.25], ["In", "8f", 0, 0.1869, 0.0514]], "relaxed_in": "r²SCAN", "before_relaxation": {"source": "a calculated one from the Alexandria database", "space_group": "Cmcm", "cell": {"a": 4.607, "b": 17.359, "c": 7.549}, "sites": [["Sr", "4c", 0, 0.3788, 0.25], ["Cu", "4c", 0, 0.727, 0.25], ["In", "4a", 0, 0, 0], ["In", "4c", 0, 0.5721, 0.25], ["In", "8f", 0, 0.1863, 0.0508]]}}, "notes_on_the_results": {"notes": ["The relaxed crystal is itself among the listed phases, one from Alexandria.", "No moments survive from a start with parallel spins."]}, "run_times": {"relaxation_and_ground_state": ["The learned potential PET-MAD, first guess at the structure, which DFT may not use (12 atoms): 16 s on 4 vCPUs (AMD EPYC).", "r²SCAN single point, 3 runs (12 atoms): from 7 s (45 k-points, spin-polarised) to 25 s (360 k-points) on 4 vCPUs, summing to 41 s.", "r²SCAN single point (12 atoms, 144 k-points, spin-polarised, light settings): 9 s on 16 vCPUs (AMD EPYC).", "r²SCAN relaxation (12 atoms, 160 k-points, 5 steps): 81 s on 4 vCPUs (AMD EPYC 7R43).", "r²SCAN relaxation (12 atoms, 360 k-points, 4 steps): 13 s on 16 vCPUs (AMD EPYC).", "r²SCAN single point with band energies (12 atoms, 162 k-points, bands at 152 k-points): 28 s on 4 vCPUs (Intel Xeon 6975P-C).", "Together these used 17 vCPU-minutes."]}}